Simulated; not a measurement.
{"formula": "CaMoO4", "space_group": "I4_1/a", "property": "point defect", "of": {"defect": "Tb on Ca's site"}, "method": {"name": "HSE06 supercell at one k-point, with the atoms relaxed from where r²SCAN left them after a search in PBEsol, and corrected for its size, with r²SCAN's changes of energy in a larger supercell of 144 atoms, with the 4f electrons of Tb held in the core, as many as Tb³⁺ has", "program": "VASP 6.6.1, with our DFT code for the band gap and the permittivities, and pydefect 0.10.1 for the correction", "known_error": "This sort of defect wasn't checked systematically, but donors' levels deeper than 0.1 eV were 0.3 eV from measured ones on average, and anion vacancies' 0.5 eV; any level at which the 4f shell of Tb gains or loses an electron is missing, and so is any charge that needs one; those tests had no larger supercell and no relaxation in the hybrid."}, "notes": ["Charges from +1 to −1 were calculated, in a supercell of 60 atoms whose images lie 10.0 Å apart. There, at one mean-value k-point, away from Γ, VASP relaxed ten defect structures with PBEsol, and then, with r²SCAN, the best at each charge that the defect held. A relaxation stops, often at its first step in the second functional, once it is predicted to gain under 4 meV more in the first or 8 meV in the second, and that gain is counted. One that runs out of steps may have up to 50 meV left. The size correction (after Kumagai and Oba) uses a static permittivity of 9.5 to 11.6 by axis.", "Only the nearest neighbours are listed, so longer bonds may be left out.", "In such a compound of Mo, HSE06's gap may be too wide as well as too narrow, and the levels' depths err with it.", "The remaining notes are on the crystal's structure and ground state.", "In a wide-gap oxide of Ti, V, Nb, Ta, Mo or W, the gap in r²SCAN is typically 0 to 15% below the measured edge of absorption, by our tests."], "caution": "Some of these results are doubtful; see the notes after them.", "structure": {"origin_choice": 2, "cell": {"a": 5.226, "c": 11.382}, "sites": [["Ca", "4a", 0, 0.25, 0.125], ["Mo", "4b", 0, 0.25, 0.625], ["O", "16f", 0.1505, 0.0075, 0.7098]], "relaxed_in": "r²SCAN", "starting_structure": "a measured one from the Crystallography Open Database"}, "values": {"host_band_gap_eV": 5.06, "stable_charges": [1, 0], "further_charges_may_be_stable": true, "transition_levels": [{"charges": "+1/0", "above_valence_band_eV": 4.39, "below_conduction_band_eV": 0.67}], "capture_of_a_carrier": {"charge_before": 0, "captures": "hole", "zero_phonon_line_eV": 4.39, "relaxation_energy_eV": 1.01, "mean_phonon_energy_meV": 87, "huang_rhys_factor": 11.6, "classical_barrier_to_nonradiative_capture_eV": 2.84, "emission_peak_if_radiative_eV": 3.38, "emission_width_at_300_K_eV": 0.72}}, "ground_state": {"method": "r²SCAN", "program": "our DFT code", "energy_above_hull_meV_per_atom": 0, "magnetic_order": "none"}, "notes_on_the_results": {"notes": ["VASP then relaxed the perfect cell and three of the defect's structures in HSE06, on the same lattice. The perfect cell's atoms moved by up to 0.02 Å, which gained 0.24 eV, and the defect's structures were given the same moves beforehand. The valence-band top is the perfect cell's highest level, moved by r²SCAN's step from its k-point to the true top. The gap of 5.06 eV is HSE06's by our DFT code on r²SCAN's structure, plus the 0.18 eV by which relaxing widened it at the cell's k-point.", "With r²SCAN, VASP also relaxed the states that are stable or nearly so in a larger supercell, of 144 atoms whose images lie 12.5 Å apart, and corrected them likewise. That changed their energies by +0.04 eV at +1 and +0.02 eV at 0. HSE06 wasn't run in that cell, and its energies at those charges are given the same changes.", "As the Fermi level rises through the gap, the defect's charge goes from +1 to 0. (+1/0) lies 4.39 eV above the valence-band top and 0.67 eV below the conduction-band bottom. No negative state was found to be stable in the gap (but no starting structure put a second electron into the first one's distortion).", "Counting from the valence-band top, the study from r²SCAN's energies, in HSE06's gap of 4.88 eV on r²SCAN's structure, has (+1/0) at 3.77 eV. That study's energy at a charge of 0 isn't plain r²SCAN's, whose self-interaction tends to spread a carrier. The trapped electron's energy is taken from its orbital, as calculated in the same structure without that carrier.", "At a charge of +1, it has 8 O at 2.38 Å, where Ca had 8 O at 2.45 to 2.48 Å. At a charge of 0, with one unpaired electron and 82% of the atoms' spin on one Mo, it has 8 O at 2.26 to 2.42 Å, where Ca had 8 O at 2.45 to 2.48 Å.", "The defect's own relaxation in HSE06 gained 0.01 eV at +1 and 0.01 eV at 0. With self-interaction taken out, the study in r²SCAN traps an electron 1.11 eV from the conduction-band bottom, at a charge of 0. Methods can differ by half an eV or more on such a carrier, even on one structure.", "At a charge of 0 the defect can capture a hole from the valence-band top, which frees 4.39 eV. The atoms then move, by 1.5 amu^½ Å in mass-weighted distance, and give 1.01 eV to phonons, so the emission peaks at 3.38 eV. Of that relaxation, 0.27 eV is the correction for the cell's size, mostly for the ions' polarisation beyond it. The motion and its forces are only those within the cell. By the forces that set off that motion, the phonons' mean energy is 87 meV, and so the Huang–Rhys factor is 12. That makes the band 0.70 eV wide at half its height in the cold, and 0.72 eV at 300 K. The two states' parabolas cross 2.8 eV up, which is the classical barrier to capture without light. Any error in HSE06's gap passes into these energies. Stiff modes rule the phonons' mean energy, so the Huang–Rhys factor is a lower bound. This isn't the light of a transition within Tb's own d or f shells, which wasn't calculated. In our one test, HSE06 put the emission of C in GaN 0.6 eV too low.", "The 4f electrons of Tb are held in the core, so any band edge, level or trapping that they would bring is left out. At a charge of −1 the extra electrons spread widely from each of the search's usual starting structures that settled in PBEsol, whose conduction band lies too low. So four distorted starting structures were relaxed again at a k-point where that band lies 0.17 eV higher. None gave a settled structure with those electrons localised in the gap. A DX centre isn't ruled out.", "The remaining notes are on the crystal's structure and ground state.", "Learned potentials relaxed some other structures of this formula and put them higher, and DFT didn't calculate them, so one may still be lower."]}, "run_times": {"this_property": ["Our DFT code, r²SCAN single point (12 atoms, 75 k-points): 8 s on 4 vCPUs (AMD EPYC).", "Our DFT code, HSE06 single point with band energies (12 atoms, 32 k-points, bands at 2 k-points): 21 s on 16 vCPUs (AMD EPYC).", "Our DFT code, r²SCAN single point with band energies (12 atoms, 128 k-points, bands at 4 k-points): 6 s on 4 vCPUs (AMD EPYC).", "Our DFT code, r²SCAN DFPT Γ-point phonons, permittivity and Born charges with their ground state (12 atoms, 75 k-points, further k-points of its own for the field's response): 16 s on 16 vCPUs (AMD EPYC).", "pydefect, finite-size charge corrections, 20 runs: 2 to 4 s each on 4 vCPUs, summing to 53 s.", "Its runs, timed or not, include those on the perfect crystal, and the semilocal search for the defect's structures."]}}